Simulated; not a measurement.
{"formula": "C10H5F4MnO2", "space_group": "P-1", "property": "Bader charges", "method": {"name": "r²SCAN+rVV10, with Bader's analysis of the density", "program": "our DFT code", "known_error": "In our tests on over 100 crystals, our DFT code's and VASP's mean charges of an element differed by 0.01 e in the median, and by about 0.3 e at most, in perchlorates, where our DFT code's match a calculation with all the electrons."}, "notes": ["Sites are numbered by element in the order of the structure's list, and are given only where an element's atoms differ by 0.05 e or more.", "A Bader charge is not an oxidation state: in a salt it's usually smaller, and in an alloy it also counts how the atoms share the space.", "Our own script averages the atoms' charges, and gives any maximum of the density on a bond between two like atoms of a non-metal or metalloid to those atoms.", "The remaining notes are on the crystal's structure and ground state.", "In a crystal of molecules, the gap in r²SCAN+rVV10 was typically 35 to 45% narrower than by G₀W₀ in our tests."], "caution": "The crystal's structure or ground state is in some doubt; see the notes after the results.", "values": {"mean_charges_e": {"Mn": 1.06, "H": 0.12, "C": 0.35, "O": -1.2, "F": -0.68}, "charges_of_unlike_sites_e": {"C1": 0.99, "C2": 0.96, "C3": 0.12, "C4": 1.04, "C5": 0.99, "C6": -0.13, "C7": -0.13, "C8": -0.12, "C9": -0.13, "C10": -0.13}, "mean_basin_volumes_Å3": {"Mn": 8.5, "H": 6.1, "C": 9.6, "O": 18.5, "F": 15.2}}, "structure": {"cell": {"a": 6.407, "b": 6.671, "c": 11.462, "alpha": 82.24, "beta": 90.74, "gamma": 73.88}, "sites": [["Mn", "2i", 0.0359, 0.2392, 0.2237], ["H", "2i", 0.3038, 0.4787, 0.1004], ["H", "2i", 0.2999, 0.45, 0.3361], ["H", "2i", 0.3267, 0.098, 0.042], ["H", "2i", 0.3277, 0.0487, 0.4247], ["H", "2i", 0.3423, 0.8303, 0.2409], ["C", "2i", 0.0958, 0.9238, 0.6888], ["C", "2i", 0.1154, 0.7904, 0.8998], ["C", "2i", 0.1555, 0.552, 0.6883], ["C", "2i", 0.1602, 0.4574, 0.8043], ["C", "2i", 0.235, 0.5229, 0.5855], ["C", "2i", 0.3143, 0.3379, 0.1612], ["C", "2i", 0.3144, 0.3219, 0.2858], ["C", "2i", 0.3272, 0.136, 0.1304], ["C", "2i", 0.3266, 0.1104, 0.3326], ["C", "2i", 0.3346, -0.0051, 0.2358], ["O", "2i", 0.181, 0.0266, 0.6296], ["O", "2i", 0.2143, 0.8109, 0.9798], ["F", "2i", 0.0646, 0.2994, 0.8314], ["F", "2i", 0.1863, 0.6649, 0.4888], ["F", "2i", 0.3761, 0.3495, 0.5593], ["F", "2i", 0.3478, 0.3985, 0.8744]], "relaxed_in": "r²SCAN+rVV10", "starting_structure": "a measured one from the Crystallography Open Database"}, "ground_state": {"method": "r²SCAN+rVV10", "program": "our DFT code", "energy_above_hull_meV_per_atom": 502, "magnetic_order": "none"}, "notes_on_the_results": {"notes": ["The remaining notes are on the crystal's structure and ground state.", "The crystal's relaxation moved far from the starting structure.", "Its volume ends 12% smaller and its cell's b ends 7% shorter than in the measured structure from which it began. The calculation leaves out thermal and zero-point expansion."]}, "run_times": {"this_property": ["Our DFT code, r²SCAN+rVV10 single point with Bader charges (44 atoms, 100 k-points): 33 s on 16 vCPUs (AMD EPYC)."]}}